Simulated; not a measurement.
{"formula": "NaFeTaSe3", "space_group": "P2_1/m", "property": "altermagnetism and spin splitting", "method": {"name": "r²SCAN", "program": "dft", "known_error": "Its classing of a given order agreed with a second analysis for all 137 antiferromagnets in our tests, so it is as sure as the calculated order and structure."}, "notes": ["The values leave out spin–orbit coupling.", "The remaining notes are on the crystal's structure and ground state.", "r²SCAN's large moments can open a gap in a chalcogenide or pnictide of Fe, Co or Ni that is really a metal, as FeSe is, though a real gap may also be over twice as wide.", "r²SCAN can choose the wrong magnetic order, or give one to a crystal that really has none.", "r²SCAN puts the magnetic metals Cr, Fe and Co too low in energy beside many of their compounds, so this crystal's energy above the hull may be too high."], "caution": "The crystal's structure or ground state is in some doubt; see the notes after the results.", "values": {"is_altermagnet": false, "largest_spin_moment_within_a_sphere_μB": 2.73}, "structure": {"cell": {"a": 7.794, "b": 3.609, "c": 9.541, "beta": 111.88}, "sites": [["Na", "2e", 0.2326, 0.25, 0.217], ["Fe", "2e", 0.4168, 0.25, 0.898], ["Ta", "2e", 0.7912, 0.25, 0.3158], ["Se", "2e", 0.4276, 0.25, 0.6489], ["Se", "2e", 0.7626, 0.25, 0.0386], ["Se", "2e", 0.9388, 0.25, 0.6257]], "relaxed_in": "r²SCAN", "starting_structure": "a guess, made by putting other elements into a known structure and scaling its cell"}, "ground_state": {"method": "r²SCAN", "program": "dft", "energy_above_hull_meV_per_atom": 10, "magnetic_order": "antiferromagnetic"}, "notes_on_the_results": {"notes": ["In the calculated order, spins are parallel out to 7.22 Å, and opposed in all of the Fe–Fe pairs at 7.66 Å and in all at 7.79 Å. The real crystal's pattern can be another.", "It isn't an altermagnet, since a translation takes one spin's atoms to the other's, which makes the two spins' bands the same at every k-point. None of the orders that were searched is one.", "The remaining notes are on the crystal's structure and ground state.", "The ground state's band edges weren't searched for again with spin–orbit coupling, so its gap with that may be too wide."]}}